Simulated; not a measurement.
{"formula": "Mg2GeO4", "space_group": "Pnma", "property": "point defect", "of": {"defect": "interstitial Ge"}, "method": {"name": "DD-RSH-CAM supercell at one k-point, with the atoms held where r²SCAN left them after a search in PBEsol, and corrected for its size", "program": "VASP 6.6.1, with our DFT code for the band gap and the permittivities, and pydefect 0.10.1 for the correction", "known_error": "This sort of defect wasn't checked systematically, but donors' levels deeper than 0.1 eV were 0.4 eV from measured ones on average, and anion vacancies' 0.2 eV."}, "notes": ["Charges from +4 to 0 were calculated, in a supercell of 112 atoms whose images lie 11.5 Å apart. There, at one mean-value k-point, away from Γ, VASP relaxed 19 defect structures with PBEsol, and then, with r²SCAN, the best at each charge that the defect held. A relaxation stops, often at its first step in the second functional, once it is predicted to gain under 4 meV more in the first or 8 meV in the second, and that gain is counted. One that runs out of steps may have up to 50 meV left. The size correction (after Kumagai and Oba) uses a static permittivity of 7.4 to 7.7 by axis.", "Each charge's spin was chosen in PBEsol, at a k-point that splits degenerate levels, so a higher one may be the true one. Only its likeliest places were calculated, so a lower one may have been missed. Only the nearest neighbours are listed, so longer bonds may be left out.", "In our tests on nine oxides of Zn, Cd or main-group metals, DD-RSH-CAM's gap was always wider than the measured one, by 0.7 eV on average. So this gap may be too wide, and levels may lie nearer one edge or both than is given.", "The remaining notes are on the crystal's structure and ground state.", "A real form can lie above another if it is made at high pressure or temperature. DFT can also misrank two forms, as r²SCAN puts rutile above anatase, and hcp Co above bcc.", "The gap in r²SCAN is typically 20 to 30% too narrow, by our tests."], "caution": "Some of these results are doubtful; see the notes after them.", "structure": {"cell": {"a": 10.292, "b": 6.023, "c": 4.913}, "sites": [["Mg", "4a", 0, 0, 0], ["Mg", "4c", 0.2243, 0.25, 0.4928], ["Ge", "4c", 0.4053, 0.25, 0.9356], ["O", "4c", 0.06, 0.25, 0.7292], ["O", "4c", 0.4082, 0.25, 0.2883], ["O", "8d", 0.1647, 0.521, 0.2661]], "relaxed_in": "r²SCAN", "starting_structure": "a calculated one from the Materials Project"}, "values": {"host_band_gap_eV": 7.62, "stable_charges": null, "transition_levels": [{"charges": "+4/+3", "above_valence_band_eV": null, "below_conduction_band_eV": null}, {"charges": "+3/+2", "above_valence_band_eV": null, "below_conduction_band_eV": null}, {"charges": "+2/0", "above_valence_band_eV": 5.87, "below_conduction_band_eV": 1.75}]}, "ground_state": {"method": "r²SCAN", "program": "our DFT code", "energy_above_hull_meV_per_atom": 18, "magnetic_order": "none"}, "notes_on_the_results": {"notes": ["VASP then ran DD-RSH-CAM on five of the defect's structures and on the perfect cell, with the atoms held. Those are the states that were stable in r²SCAN or might become so, and the hybrid hasn't tested any other charge. The valence-band top is the perfect cell's highest level, moved by r²SCAN's step from its k-point to the true top, and the gap of 7.6 eV is DD-RSH-CAM's by our DFT code. DD-RSH-CAM's share of exact exchange falls from 100% at short range to 33% at long range, which is the inverse of the crystal's electronic permittivity, and is half way between at 0.3 Å.", "The study in r²SCAN has these doubts. A separate search, for the crystal's doping limits, found this defect lower, with a formation energy at the valence-band top of −5.92 eV at a charge of +4. So which charges are stable isn't settled, nor is any level or energy that this undercuts. The hybrid ran only on its structures, so a level beside a charge of +4 and +3 isn't settled here either.", "As the Fermi level rises through the gap, the defect's charge seems to go from +4 to +3, then +2, then 0. (+4/+3) isn't settled, and came out 2.55 eV above the valence-band top and 5.08 eV below the conduction-band bottom. (+3/+2) isn't settled, and came out 3.43 eV above the valence-band top and 4.19 eV below the conduction-band bottom. (+2/0) lies 5.87 eV above the valence-band top and 1.75 eV below the conduction-band bottom. It takes more than one electron at once (negative U), and there the charge +1 lies 0.31 eV higher. No negative state was found to be stable in the gap.", "Counting from the valence-band top, the study from r²SCAN's energies, in HSE06's gap of 5.5 eV, has (+4/+3) at 1.34 eV; (+3/+2) at 1.93 eV; (+2/0) at 4.21 eV. That puts (+4/+3) 4.13 eV, (+3/+2) 3.55 eV and (+2/0) 1.26 eV below HSE06's conduction-band bottom. Not all of that study's levels are settled.", "At a charge of +2, it has 4 O at 1.96 to 2.11 Å, and one Mg atom has moved 1.4 Å away from it. At a charge of +3, with one unpaired electron and 79% of the atoms' spin on one Ge and two O, it has 4 O at 1.87 to 1.92 Å, and one Mg atom has moved 1.5 Å away from it. At a charge of 0, it has 3 O at 2.04 to 2.25 Å and 1 Ge at 2.35 Å. At a charge of +4, it has 6 O at 1.90 to 2.02 Å, and 2 O atoms have moved 0.8 Å towards it.", "At a charge of +4, DD-RSH-CAM leaves a force of 1.3 eV/Å, net of any in the perfect cell, on an atom, so that state might gain up to some tenths of an eV by relaxing.", "No run was made at a negative charge, since the search stops where PBEsol shows no level of the defect's own for more electrons, so such a state isn't ruled out.", "The remaining notes are on the crystal's structure and ground state.", "The crystal lies 18 meV per atom above another structure of this formula, a measured one (COD 9010486) in space group Fd-3m."]}, "run_times": {"this_property": ["Our DFT code, r²SCAN DFPT permittivity and Born charges with their ground state (28 atoms, 36 k-points, further k-points of its own for the field's response): 15 s on 16 vCPUs (AMD EPYC).", "Our DFT code, RPA@r²SCAN dielectric matrix at one q-point with its ground state (28 atoms, 2 k-points, 1,271 empty bands, 150 eV screening cutoff): 37 s on 16 vCPUs (AMD EPYC).", "Our DFT code, DD-RSH-CAM single point (28 atoms, 16 k-points): 63 s on 16 vCPUs (AMD EPYC).", "Our DFT code, r²SCAN single point (28 atoms, 36 k-points): 12 s on 4 vCPUs (AMD EPYC).", "Our DFT code, HSE06 single point (28 atoms, 16 k-points): 42 s on 16 vCPUs (AMD EPYC).", "Our DFT code, r²SCAN single point with band energies (28 atoms, 64 k-points, bands at 4 k-points): 22 s on 4 vCPUs (AMD EPYC).", "Our DFT code, r²SCAN DFPT Γ-point phonons, permittivity and Born charges with their ground state (28 atoms, 36 k-points, further k-points of its own for the field's response): 74 s on 16 vCPUs (AMD EPYC).", "pydefect, finite-size charge corrections, 22 runs: 2 to 3 s each on 4 vCPUs, summing to 53 s.", "Its runs, timed or not, include those on the perfect crystal, and the semilocal search for the defect's structures."]}}